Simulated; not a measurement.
{"kind": "the pinning of a ferroelectric domain wall by a point defect", "material": "HfO₂", "phase": "the polar orthorhombic phase (Pca2₁), with its long axis a, its polar and spacer layers of oxygen stacked along b, and its polar axis c. Its non-polar parent is taken as the cubic fluorite", "condition": "on its own relaxed lattice", "wall": "180° wall on (100), with the tetragonal pattern kept and the polar layers in register", "domains": "B is A under the operation (−a,b,−c) about a cation's site of the cubic fluorite. The tetragonal pattern is the oxygen columns' alternating shift along a.", "route": "As the wall moves, each oxygen stays within its own tetrahedron of cations.", "defect": "a vacancy of O, neutral", "site": "at (0.25, 0.25, 0.25) of the non-polar parent's cell. The oxygen's site has 4 cation neighbours in A and 4 in B", "method": "Plane-wave PAW DFT at 0 K, with no applied field and no zero-point energy, in our DFT code, whose builds are named with the runs below. The main method is r²SCAN+rVV10, on whose forces the structures were relaxed. The periodic cell has 192 sites and two walls, and is 42 Å long. Its vectors are held at the clean cell's, midway through a step. The defect repeats every 7.1 Å along the wall, one to 51 Å², and every energy is for that area. One wall was put at 6 places, 2.6 Å apart. At each, the defect began on its own site, wherever the switching had carried that, and its diffusion wasn't searched. Deep in a domain the defect lies 10.5 Å or more from either wall. Each time DFT relaxed it, the learned potential PET-MAD then relaxed 11 shaken copies, and DFT tried the lowest other forms that it found, and those from the wall's other places, if any. PET-MAD also relaxed up to 19 starts each time with one nearby oxygen moved by about 1 Å. DFT tried up to three low forms from those, and any like forms from the other places, short of a hop, which lowered none of the structures. A wall's stated distance leaves out any slide or lean of under a fifth of a step. At its lowest place, the host's moves and any empty site count from a clean cell whose wall lies only about there, which can shift them by 0.1 Å or more. A climbing elastic band joins each place to the next. It began on the clean wall's path, and on another too where PET-MAD found a lower one from other orders of the moving rows. The values in r²SCAN, PBEsol, LDA and HSE06 are single points on the main method's structures, stretched to each one's own lattice, which tend to agree better than separate relaxations would. Our DFT code's energies are on a shifted 2×2×1 k-mesh, at a cutoff of 540 eV (510 in HSE06). Its search for lower electronic states was on for each of those points. They began as closed shells, and all of the main method's were also tested with spin.", "numerical_checks": "For 55 cases in AlN, GaN and ZnO, a cell of 1.5 or 2 times the area, with longer columns, changed 54 bindings by 0.012 eV on average (7% of their mean size, and 0.15 eV at most, though some under 0.04 eV rose by half or more), and one by 0.22 eV, or 46% (GaN's N vacancy with a charge of +3, which took another form in the wider cell). But the barrier through the defect, less the clean wall's, fell in 46 of the 47 that have one, on average by about 100% of its mean size, and in nine enough to change its sign. For three defects in PbTiO₃, at 2.25 times the area, those two changes were 27% and 87%. For six at HfO₂'s Pbca wall, at twice the area, they were 7% and 104%, and for a charged vacancy the second changed sign. At another of HfO₂'s (010) walls three bindings fell by 8 to 38%, most for a charged vacancy that had held the wall partway through a step. So barriers, and such bindings, hold only for the cell that is named. Other walls of fluorites, and the niobates, hadn't been compared so. In 16 cases VASP's bindings on the same structures differed by 4% on average. Three times as many shaken copies changed none of 15 defects in AlN, HfO₂ and PbTiO₃ by over 1 meV, but shakes can miss a lower form altogether. Only fluorites can have had such starts, and the method says if they did. ", "series": ["The 180° wall on (100), with the tetragonal pattern kept and the polar layers in register, moving so that each oxygen stays within its own tetrahedron of cations, in HfO₂, on its own relaxed lattice, with a defect at (0.25, 0.25, 0.25) of the non-polar parent's cell, in a supercell of 192 sites, changing the defect", "The 180° wall on (100), with the tetragonal pattern kept and the polar layers in register, moving so that each oxygen stays within its own tetrahedron of cations, with a vacancy of O, neutral, at (0.25, 0.25, 0.25) of the non-polar parent's cell, in a supercell of 192 sites, changing the crystal"], "lab_check": "No measured wall energy, barrier or binding energy was found for HfO₂ or ZrO₂, so these values are unchecked. Of the first twelve 180° walls calculated in Hf₀.₅Zr₀.₅O₂, the main method's lowest is the one that is locally Pbca, which is the one that has been imaged (PMC8814215). That is a weak test, since earlier calculations agree. A preprint's line scans find more La at two of HfO₂'s walls than in the domains (arXiv:2603.15041), and our mark, set beforehand, was that La paired with a vacancy binds by over 0.05 eV at more than half of the walls. It does so at four of the six that were calculated, one of them by only 0.07 eV, and the other two give no binding, since the vacancy hops. That too is weak, as it tests only a sign, and our rule for telling a hop was settled after those runs.", "doubts": ["A free wall's step shifts one domain by 0.7 Å against the other. The fixed cell hinders that, which favours places midway through a step.", "Some of these results are doubtful; see the notes after them."], "frame": "The wall lies in the xy plane, with the domain A above it and B below, and a step moves it upwards, so that B grows. From the non-polar parent, A's cations are shifted against its anions towards +x, and B's towards −x, and at a 90° wall both towards +z as well. A row is a line of atoms along x.", "meanings": "The binding energy is how far the lowest of the wall's places lies below the defect deep in the domain that it prefers. It's about zero or negative for a defect that repels the wall. It's counted from the named site, and another may be far lower even in a domain. The highest climb is the largest rise from any place to a later one as the wall passes, where steps beyond those calculated are taken to have the clean barrier.", "binding_energy_eV": {"r²SCAN+rVV10": 0.045, "r²SCAN": 0.036, "PBEsol": 0.031, "LDA": 0.04, "HSE06": 0.026}, "energy_deep_in_B_less_that_deep_in_A_eV": {"r²SCAN+rVV10": -0.003, "r²SCAN": -0.004, "PBEsol": -0.003, "LDA": -0.002, "HSE06": -0.004}, "clean_wall's_barrier_eV": {"r²SCAN+rVV10": 0.308, "r²SCAN": 0.321, "PBEsol": 0.321, "LDA": 0.316, "HSE06": 0.337}, "barrier_of_the_step_through_the_defect_upwards_and_downwards_eV": {"r²SCAN+rVV10": [0.308, 0.271], "r²SCAN": [0.323, 0.287], "PBEsol": [0.318, 0.285], "LDA": [0.309, 0.27], "HSE06": [0.337, 0.305]}, "highest_climb_to_pass_the_defect_upwards_and_downwards_eV": {"r²SCAN+rVV10": [0.36, 0.408], "r²SCAN": [0.372, 0.411], "PBEsol": [0.373, 0.408], "LDA": [0.37, 0.413], "HSE06": [0.383, 0.412]}, "agreement": "The methods agree on the sign of the defect's binding energy to the wall, and span 42% of the largest value. The methods agree on the sign of the barrier of the step through the defect, as the mean of its two directions, less the clean wall's, and span 41% of the largest value. The methods agree on the sign of the highest climb to pass the defect, in the harder direction, less the clean wall's barrier, and span 25% of the largest value.", "as_the_wall_passes": {"states": ["defect deep in A", "wall 5.3 Å below the defect", "top of band 1", "wall 2.6 Å below the defect", "top of band 2", "wall 0.0 Å below the defect", "top of band 3", "wall 2.6 Å above the defect", "top of band 4", "wall 5.2 Å above the defect", "top of band 5", "wall 7.8 Å above the defect", "defect deep in B"], "energies_eV": {"r²SCAN+rVV10": [0.0, 0.026, 0.36, 0.038, 0.234, -0.048, 0.26, -0.011, 0.285, -0.004, 0.297, -0.007, -0.003], "r²SCAN": [0.0, 0.024, 0.372, 0.037, 0.253, -0.04, 0.283, -0.004, 0.3, -0.005, 0.308, -0.007, -0.004], "PBEsol": [0.0, 0.025, 0.373, 0.038, 0.259, -0.034, 0.284, -0.002, 0.305, 0.0, 0.313, -0.005, -0.003], "LDA": [0.0, 0.026, 0.37, 0.037, 0.251, -0.043, 0.266, -0.004, 0.298, 0.001, 0.311, -0.003, -0.002], "HSE06": [0.0, 0.022, 0.383, 0.032, 0.27, -0.029, 0.308, 0.003, 0.32, -0.003, 0.325, -0.006, -0.004]}}, "in_r²SCAN+rVV10": {"clean_wall_energy_mJ_per_m2": 276, "single_domain": {"lattice_Å": {"a": 5.231, "b": 5.018, "c": 5.043}, "change_of_polarisation_as_the_wall_passes_by_Berry_phases_µC_per_cm2": 108.0}, "deep_in_A": {"a vacancy of O": {"distances_of_the_nearest_counter_ions_from_the_empty_site_Å": [2.08, 2.12, 2.19, 2.26]}, "furthest_move_of_a_host_atom": "O, by 0.08 Å"}, "deep_in_B": {"a vacancy of O": {"distances_of_the_nearest_counter_ions_from_the_empty_site_Å": [2.08, 2.13, 2.18, 2.26]}, "furthest_move_of_a_host_atom": "O, by 0.07 Å"}, "at_the_lowest_of_the_wall's_places": {"a vacancy of O": {"distances_of_the_nearest_counter_ions_from_the_empty_site_Å": [2.06, 2.07, 2.24, 2.26]}, "furthest_move_of_a_host_atom": "O, by 0.11 Å"}}, "from_the_last_filled_level_to_the_first_empty_one_on_the_k-mesh_deep_in_A_deep_in_B_and_at_the_lowest_place_eV": {"r²SCAN+rVV10": [2.07, 2.07, 2.03], "HSE06": [2.72, 2.72, 2.71], "with_the_walls_and_no_defect": {"r²SCAN+rVV10": 4.85, "HSE06": 6.02}}, "structure_in_r²SCAN+rVV10": {"about": "The atoms within 3.9 Å of the defect at the lowest of the wall's places, in Å from it.", "atoms": ["Hf 1.056 -1.437 -1.032", "Hf -1.357 0.871 -1.303", "Hf -1.107 -1.142 1.576", "Hf 1.453 1.190 1.255", "O -2.441 -0.236 0.238", "O 0.085 -2.423 0.607", "O 2.491 -0.272 0.226", "O 0.000 2.477 0.563", "O 0.170 0.203 2.560", "O -0.152 -0.459 -2.588", "O 0.301 1.944 -1.961", "O 2.508 2.207 -0.358", "O 2.370 -0.481 -2.389", "O -2.578 2.193 -0.375", "O -2.664 -0.475 -2.356", "O 0.249 -3.067 -1.972", "O -2.346 0.196 2.849", "O 2.466 -2.825 -0.375", "O -2.535 -2.810 -0.358", "Hf 1.105 3.556 -1.037", "O 2.293 -2.231 2.219"]}, "notes_on_the_results": {"doubts": ["The clean barrier in this cell is 12% below that of the same wall in its narrowest cell, for equal areas."]}, "run_times": ["r²SCAN+rVV10 relaxation of the unit cell in our DFT code, with starts or steps proposed by the learned potential PET-MAD, and its Berry phases (12 atoms): 73 s on 8 vCPUs (AMD EPYC).", "r²SCAN+rVV10 relaxations and elastic bands of a clean wall in our DFT code, with starts or steps proposed by the learned potential PET-MAD (96 atoms): 3,454 s on 8 vCPUs (AMD EPYC).", "r²SCAN+rVV10 single points in our DFT code, with a search for lower electronic states (96 atoms): 697 s on 8 vCPUs (AMD EPYC).", "r²SCAN+rVV10 relaxations and elastic bands of the clean wall in the defect's cell, in our DFT code, with starts or steps proposed by the learned potential PET-MAD (192 atoms): 2,606 s on 32 vCPUs (AMD EPYC).", "r²SCAN+rVV10 relaxations of the defect with the wall at one place, in our DFT code, with starts or steps proposed by the learned potential PET-MAD, 8 runs (191 atoms): 281 to 2,601 s each on 16 vCPUs (AMD EPYC, Intel Xeon).", "r²SCAN+rVV10 relaxations in our DFT code, where the defect's forms at the wall's places differed, from each other's: 8 s on 16 vCPUs (Intel Xeon).", "a search by the learned potential PET-MAD for forms of the defect with one anion moved far, and r²SCAN+rVV10 relaxations in our DFT code of any low ones, 8 runs (191 atoms): 226 to 1,095 s each on 16 vCPUs (AMD EPYC, Intel Xeon).", "r²SCAN+rVV10 elastic bands of one step of the wall, in our DFT code, with starts or steps proposed by the learned potential PET-MAD, 5 runs (191 atoms): 1,454 to 3,096 s each on 16 vCPUs (AMD EPYC, Intel Xeon).", "r²SCAN+rVV10 single points in our DFT code, with a search for lower electronic states, 2 runs (191 to 192 atoms): 1,169 to 15,686 s each on 16 vCPUs (AMD EPYC, Intel Xeon).", "r²SCAN relaxation of the unit cell in our DFT code, with starts or steps proposed by the learned potential PET-MAD, and its Berry phases (12 atoms): 61 s on 8 vCPUs (AMD EPYC).", "r²SCAN single points in our DFT code, with a search for lower electronic states, 2 runs (191 to 192 atoms): 1,146 to 2,859 s each on 16 vCPUs (AMD EPYC).", "PBEsol relaxation of the unit cell in our DFT code, with starts or steps proposed by the learned potential PET-MAD, and its Berry phases (12 atoms): 63 s on 8 vCPUs (AMD EPYC).", "PBEsol single points in our DFT code, with a search for lower electronic states, 2 runs (191 to 192 atoms): 296 to 786 s each on 16 vCPUs (AMD EPYC).", "LDA relaxation of the unit cell in our DFT code, with starts or steps proposed by the learned potential PET-MAD, and its Berry phases (12 atoms): 55 s on 8 vCPUs (AMD EPYC).", "LDA single points in our DFT code, with a search for lower electronic states, 2 runs (191 to 192 atoms): 282 to 984 s each on 16 vCPUs (AMD EPYC).", "HSE06 relaxation of the unit cell in our DFT code, with starts or steps proposed by the learned potential PET-MAD (12 atoms): 63 s on 8 vCPUs (AMD EPYC).", "HSE06 single points in our DFT code, with a search for lower electronic states, 2 runs (191 to 192 atoms): 195 to 360 s each on one H100."]}